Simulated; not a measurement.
{"formula": "Sr2SnF8", "space_group": "C2/m", "property": "spin–orbit splittings at the band edges", "method": {"name": "r²SCAN with spin–orbit coupling", "program": "dft", "known_error": "In our tests on 11 semiconductors with no atom heavier than tellurium, r²SCAN's split-off energies were typically 5% under the measured ones (in Carrier and Wei, arXiv:cond-mat/0403409), while its gaps are usually too narrow, and its spin splittings have had only one test against measurement (Sakano et al., arXiv:1205.3005)."}, "notes": ["The bands, and so the gap, were made self-consistent with spin–orbit coupling, with no atom moved.", "The crystal has an inversion, which with time reversal keeps every level twofold, so no band's spins are split.", "The remaining notes are on the crystal's structure and ground state.", "The gap of a halide in r²SCAN is typically 25 to 35% too narrow, by our tests."], "values": {"r²SCAN_gap_without_the_coupling_eV": 5.47, "r²SCAN_gap_with_the_coupling_eV": 5.47, "valence_top_at": "Γ", "conduction_bottom_at": "Γ", "valence_spin_splitting_meV": 0, "valence_spin_splitting_coefficient_α_eV_Å": 0, "conduction_spin_splitting_meV": 0, "conduction_spin_splitting_coefficient_α_eV_Å": 0}, "structure": {"cell": {"a": 10.153, "b": 7.664, "c": 4.724, "beta": 109.25}, "sites": [["Sr", "4i", 0.3398, 0, 0.6407], ["Sn", "2a", 0, 0, 0], ["F", "4i", 0.1185, 0, 0.7514], ["F", "4i", 0.4098, 0, 0.1911], ["F", "8j", 0.1285, 0.1781, 0.2549]], "relaxed_in": "r²SCAN", "starting_structure": "a calculated one from the Alexandria database"}, "ground_state": {"method": "r²SCAN", "program": "dft", "energy_above_hull_meV_per_atom": 8, "magnetic_order": "none"}, "notes_on_the_results": {"notes": ["Without the coupling, neither edge is a threefold level that lies clear of the other bands, so no split-off energy is given."]}, "run_times": {"this_property": ["r²SCAN+SOC single point with band energies (11 atoms, 60 k-points, with a search for the band edges over many further k-points): 17 s on 16 vCPUs (AMD EPYC)."]}}